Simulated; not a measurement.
{"material": "amorphous SiO₂/largely crystalline HfO₂ with an oxide layer of Ra", "family": "dipole layers between amorphous silica and largely crystalline hafnia", "design": {"dopant": "Ra", "codopant": null, "share": 50}, "added_cations_1e14_per_cm2": {"Ra": 7.26}, "method": "Learned potentials made this structure. NEP89 quenched the two films, and PET-MAD relaxed them, and then, with every mass set to 25 u, melted the middle of the stack at 5000 K, held it at 3200 K for 4.5 ps, cooled it to 1400 K in 9 ps and then to 100 K, and relaxed it. r²SCAN at 500 eV (PAW, Γ point, dipole correction) then relaxed it for up to 12 steps, towards 0.12 eV/Å. Atoms tagged 0 stayed where the potentials put them, and those tagged 2 moved as one body. The undoped stacks' and crystalline oxides' values were calculated beforehand in the DFT code, with the same PAW files. A threshold shift is the vacuum step of a blank, which is the same stack with a layer of HfO₂, less this stack's.", "check_against_measurements": "This method missed its check: for six elements, differences between mean shifts were 0.32 V off, where 0.25 was allowed and predicting no change gives 0.44. That supports a large change's direction, and not its size. The other quantities are unchecked. No measured shift was compared for Ra.", "limits": "There is no silicon channel, gate metal or fixed charge, and the layer was put at the interface by hand. The potentials have no explicit long-range electrostatics. PET-MAD's energies favour large dipoles more than r²SCAN's do, so it probably exaggerates differences between layers. The slab's free faces can set its gap. The melt's height is fixed by an assumed volume for each oxide, which the added thickness mostly repeats.", "note": "This is one small glass. Its step scatters from glass to glass by 0.6 to 1.2 V, depending on the layer, so only the mean of many is a prediction. A state's shares are as the DFT code divides it among the atoms, and another division would give other shares.", "zero_of_the_shifts": "The blank only adds HfO₂ to HfO₂, which should shift nothing, yet its vacuum step lies 0.26 ± 0.05 V from that of the stack with no layer, for an unknown cause. So the zero of these shifts is unsure by about that much, and those from the blank were mostly more negative than the measured ones.", "threshold_shift_of_all_cells_V": {"mean": -1.057, "standard_error": 0.083, "cells": 127, "mean_from_the_stack_with_no_layer": -0.793}, "r2SCAN": {"vacuum_step_hafnia_less_silica_eV": -1.928, "slab_gap_eV": 3.356, "highest_filled_state_shares": {"Si": 0.04, "O": 0.95, "Hf": 0.0, "Ra": 0.01}, "lowest_empty_state_shares": {"Si": 0.0, "O": 0.41, "Hf": 0.58, "Ra": 0.0}, "threshold_shift_V": 0.4, "largest_force_left_eV_per_angstrom": 0.055, "dopants": {"Ra": {"effective_coordination_number": 5.63, "oxygen_bond_angstrom": 2.813, "share_of_its_oxygens_on_Si": 0.44, "share_of_its_oxygens_on_Hf": 0.68}}, "Si_O_Si_bridges": 42, "oxygens_on_one_Si": 12, "O_O_bonds": 0}, "structure_from_the_learned_potentials": {"cell_angstrom": [10.5, 10.5, 30.0], "elements": "Si O O O O O O O O O Si O Si O O Si Si Si O O O O Si O O O O O Si O O Si O O O Si Si O O O O O O O O Si O Si O O Si Si Si O Si Si Si Si O O Si O O Si O O O Si O O Si O O O Hf Hf Hf O O Hf Hf O O O O Hf O O O Hf O O Hf O O O Hf O O Hf Hf Hf O Hf O O O O Hf O Hf O O O Hf Hf O O O O Hf O Hf O Hf O O O O Hf O O O O O O O Hf O O O O Hf Hf O O O Ra O O O Ra Ra Ra Ra Ra O O Ra Ra", "tags": "1011111110001011000010010010010011111100010010001011111110001100110001112112111111112222111212121212212112212222211121222121221212221121112112221111111111111111", "positions_angstrom": [[6.182, 3.692, 11.372], [1.604, 3.578, 8.574], [9.007, 1.578, 9.616], [9.878, 4.002, 10.025], [8.448, 6.962, 9.66], [8.284, 9.624, 9.707], [3.462, 7.899, 14.133], [5.208, 4.685, 10.504], [5.241, 10.243, 10.805], [5.848, 6.997, 8.936], [1.526, 3.075, 7.04], [8.261, 9.441, 5.309], [8.904, 2.82, 10.637], [1.726, 1.472, 6.975], [1.7, 7.798, 11.952], [2.151, 7.261, 13.454], [8.939, 3.014, 5.955], [4.393, 4.19, 6.982], [9.164, 0.213, 7.432], [5.529, 4.785, 5.924], [3.407, 1.318, 9.914], [5.599, 0.946, 6.138], [9.341, 0.075, 5.815], [9.02, 8.235, 11.882], [7.541, 5.536, 7.494], [2.897, 3.779, 6.377], [6.538, 4.462, 12.729], [0.413, 10.182, 5.553], [8.28, 0.438, 8.753], [2.561, 5.779, 12.731], [4.138, 5.215, 8.215], [7.196, 8.347, 5.941], [1.319, 5.598, 10.34], [5.487, 2.25, 11.731], [0.951, 0.524, 10.039], [2.99, 1.02, 13.692], [1.328, 9.544, 9.404], [8.289, 5.215, 16.435], [1.435, 9.415, 7.793], [3.192, 10.084, 5.905], [8.231, 4.339, 5.252], [3.216, 2.396, 14.469], [5.116, 2.912, 7.678], [6.744, 0.899, 8.468], [6.959, 0.213, 12.877], [7.1, 5.345, 5.934], [7.702, 2.66, 6.979], [7.386, 6.855, 8.437], [2.844, 9.289, 9.961], [7.171, 6.848, 5.254], [0.97, 4.065, 9.953], [4.779, 5.891, 9.514], [2.052, 1.492, 10.784], [7.444, 3.496, 10.394], [4.079, 10.333, 9.679], [9.11, 8.35, 10.298], [5.626, 0.65, 12.135], [1.708, 10.411, 6.536], [7.702, 8.119, 7.471], [9.097, 1.572, 5.164], [7.185, 6.4, 16.174], [7.456, 7.718, 17.079], [4.488, 10.1, 8.134], [6.295, 1.896, 7.276], [0.175, 8.502, 9.817], [2.108, 0.973, 12.314], [5.653, 8.899, 5.959], [4.717, 10.113, 6.524], [10.487, 3.394, 6.466], [1.662, 3.044, 11.0], [2.337, 6.476, 11.2], [3.687, 6.72, 10.39], [4.729, 5.932, 24.836], [3.488, 2.739, 20.665], [9.521, 9.921, 17.714], [6.168, 9.435, 23.31], [3.969, 5.686, 17.736], [1.364, 6.02, 21.288], [1.786, 7.614, 19.5], [10.41, 0.731, 20.639], [3.366, 7.074, 20.895], [5.651, 5.825, 16.586], [9.187, 6.241, 20.882], [1.02, 7.392, 14.599], [2.288, 5.934, 24.785], [0.918, 2.434, 23.304], [9.98, 9.434, 24.836], [5.053, 0.685, 23.018], [3.255, 5.184, 19.705], [8.944, 4.264, 20.866], [1.218, 9.362, 17.301], [10.302, 7.684, 23.022], [0.044, 7.748, 20.537], [5.054, 7.683, 23.023], [8.892, 9.829, 20.762], [10.304, 4.185, 23.02], [4.059, 0.57, 20.965], [2.288, 2.434, 24.778], [4.433, 0.364, 13.265], [8.834, 4.182, 24.413], [6.171, 2.434, 23.314], [1.841, 4.071, 20.666], [9.98, 5.933, 24.836], [3.076, 8.974, 18.554], [0.976, 2.326, 21.27], [5.054, 4.182, 23.022], [2.329, 0.681, 22.822], [3.495, 9.099, 20.788], [0.919, 5.935, 23.31], [2.288, 9.437, 24.783], [3.581, 4.181, 24.41], [7.539, 2.436, 24.792], [7.582, 4.179, 22.829], [7.723, 0.335, 18.54], [5.134, 3.996, 20.343], [2.387, 8.83, 15.705], [7.581, 0.689, 22.829], [0.054, 0.862, 18.687], [7.58, 7.683, 22.828], [4.729, 9.433, 24.834], [3.582, 0.682, 24.408], [8.826, 2.122, 20.742], [6.168, 5.932, 23.312], [0.1, 4.19, 19.626], [3.583, 7.682, 24.411], [7.538, 9.437, 24.783], [9.695, 8.137, 18.786], [2.331, 4.185, 22.824], [0.859, 9.51, 21.226], [8.833, 7.683, 24.412], [9.982, 2.432, 24.833], [10.302, 0.683, 23.018], [3.899, 9.637, 16.737], [4.384, 7.444, 19.037], [4.729, 2.431, 24.836], [5.932, 2.142, 21.062], [2.857, 7.248, 16.97], [7.406, 0.628, 20.524], [7.539, 5.935, 24.785], [2.657, 4.55, 16.853], [7.264, 4.363, 19.893], [2.331, 7.683, 22.828], [0.918, 9.434, 23.308], [8.834, 0.683, 24.412], [2.107, 0.052, 14.669], [9.086, 10.307, 15.896], [5.894, 9.909, 21.067], [7.456, 3.01, 17.568], [5.084, 3.893, 18.395], [9.249, 2.496, 12.141], [7.102, 6.828, 14.612], [9.627, 0.091, 13.114], [2.415, 1.92, 17.088], [4.485, 4.696, 14.256], [8.805, 5.804, 12.883], [6.241, 9.366, 15.19], [3.525, 0.445, 19.08], [5.183, 5.911, 21.213], [0.338, 6.087, 17.18], [7.025, 7.535, 19.676]]}, "structure_after_r2SCAN": {"cell_angstrom": [10.5, 10.5, 30.0], "elements": "Si O O O O O O O O O Si O Si O O Si Si Si O O O O Si O O O O O Si O O Si O O O Si Si O O O O O O O O Si O Si O O Si Si Si O Si Si Si Si O O Si O O Si O O O Si O O Si O O O Hf Hf Hf O O Hf Hf O O O O Hf O O O Hf O O Hf O O O Hf O O Hf Hf Hf O Hf O O O O Hf O Hf O O O Hf Hf O O O O Hf O Hf O Hf O O O O Hf O O O O O O O Hf O O O O Hf Hf O O O Ra O O O Ra Ra Ra Ra Ra O O Ra Ra", "tags": "1011111110001011000010010010010011111100010010001011111110001100110001112112111111112222111212121212212112212222211121222121221212221121112112221111111111111111", "positions_angstrom": [[6.172, 3.62, 11.336], [1.604, 3.578, 8.574], [9.028, 1.585, 9.595], [9.859, 4.025, 9.972], [8.43, 6.959, 9.668], [8.315, 9.622, 9.701], [3.543, 7.801, 14.108], [5.221, 4.671, 10.503], [5.241, 10.174, 10.775], [5.848, 6.997, 8.936], [1.526, 3.075, 7.04], [8.261, 9.441, 5.309], [8.898, 2.841, 10.598], [1.726, 1.472, 6.975], [1.769, 7.793, 11.947], [2.198, 7.22, 13.435], [8.939, 3.014, 5.955], [4.393, 4.19, 6.982], [9.164, 0.213, 7.432], [5.529, 4.785, 5.924], [3.372, 1.264, 9.922], [5.599, 0.946, 6.138], [9.341, 0.075, 5.815], [9.074, 8.222, 11.888], [7.541, 5.536, 7.494], [2.897, 3.779, 6.377], [6.551, 4.318, 12.715], [0.413, 10.182, 5.553], [8.28, 0.438, 8.753], [2.541, 5.726, 12.72], [4.138, 5.215, 8.215], [7.196, 8.347, 5.941], [1.333, 5.571, 10.341], [5.466, 2.177, 11.63], [0.935, 0.44, 10.116], [3.09, 0.978, 13.706], [1.32, 9.493, 9.41], [8.437, 5.139, 16.239], [1.435, 9.415, 7.793], [3.192, 10.084, 5.905], [8.231, 4.339, 5.252], [3.359, 2.344, 14.482], [5.116, 2.912, 7.678], [6.744, 0.899, 8.468], [7.021, 0.209, 12.776], [7.1, 5.345, 5.934], [7.702, 2.66, 6.979], [7.386, 6.855, 8.437], [2.843, 9.229, 9.935], [7.171, 6.848, 5.254], [0.952, 4.049, 9.948], [4.792, 5.874, 9.519], [2.035, 1.444, 10.817], [7.424, 3.464, 10.338], [4.064, 10.29, 9.679], [9.116, 8.335, 10.31], [5.654, 0.603, 12.085], [1.708, 10.411, 6.536], [7.702, 8.119, 7.471], [9.097, 1.572, 5.164], [7.278, 6.3, 16.116], [7.611, 7.619, 16.995], [4.488, 10.1, 8.134], [6.295, 1.896, 7.276], [0.173, 8.431, 9.775], [2.151, 0.983, 12.36], [5.653, 8.899, 5.959], [4.717, 10.113, 6.524], [10.487, 3.394, 6.466], [1.598, 2.99, 10.983], [2.35, 6.443, 11.203], [3.7, 6.692, 10.393], [4.856, 5.795, 24.832], [3.616, 2.607, 20.68], [9.627, 9.817, 17.688], [6.294, 9.298, 23.306], [4.092, 5.561, 17.748], [1.494, 5.862, 21.3], [1.927, 7.48, 19.527], [10.535, 0.61, 20.622], [3.53, 6.963, 20.88], [5.823, 5.627, 16.664], [9.32, 6.102, 20.919], [1.095, 7.358, 14.6], [2.414, 5.797, 24.781], [1.044, 2.297, 23.3], [10.106, 9.297, 24.832], [5.18, 0.548, 23.014], [3.414, 5.071, 19.729], [9.059, 4.132, 20.823], [1.314, 9.216, 17.275], [10.428, 7.547, 23.018], [0.168, 7.61, 20.508], [5.181, 7.546, 23.019], [9.003, 9.727, 20.757], [10.43, 4.048, 23.016], [4.184, 0.434, 20.943], [2.414, 2.297, 24.774], [4.501, 0.289, 13.245], [8.96, 4.045, 24.409], [6.297, 2.297, 23.311], [1.97, 3.949, 20.638], [10.106, 5.796, 24.832], [3.198, 8.842, 18.521], [1.105, 2.201, 21.276], [5.18, 4.045, 23.018], [2.455, 0.544, 22.819], [3.606, 8.995, 20.836], [1.045, 5.798, 23.306], [2.414, 9.3, 24.779], [3.708, 4.044, 24.406], [7.665, 2.299, 24.788], [7.708, 4.042, 22.825], [7.846, 0.252, 18.525], [5.277, 3.851, 20.324], [2.52, 8.763, 15.687], [7.707, 0.552, 22.825], [0.195, 0.73, 18.683], [7.707, 7.546, 22.824], [4.855, 9.296, 24.83], [3.708, 0.545, 24.404], [8.969, 1.99, 20.789], [6.294, 5.795, 23.308], [0.224, 4.067, 19.613], [3.709, 7.545, 24.408], [7.664, 9.3, 24.779], [9.814, 8.012, 18.79], [2.458, 4.048, 22.82], [0.96, 9.369, 21.228], [8.959, 7.546, 24.408], [10.108, 2.295, 24.829], [10.428, 0.546, 23.014], [4.021, 9.561, 16.731], [4.522, 7.348, 19.07], [4.855, 2.294, 24.833], [6.064, 2.022, 21.08], [3.02, 7.18, 17.002], [7.536, 0.53, 20.478], [7.665, 5.798, 24.781], [2.776, 4.477, 16.863], [7.404, 4.22, 19.828], [2.457, 7.546, 22.824], [1.045, 9.297, 23.304], [8.96, 0.546, 24.409], [2.222, -0.003, 14.691], [9.184, 10.283, 15.905], [6.041, 9.783, 21.059], [7.464, 2.99, 17.369], [5.149, 3.696, 18.402], [9.259, 2.592, 12.116], [7.008, 6.703, 14.57], [9.69, 0.132, 13.058], [2.566, 1.793, 17.054], [4.554, 4.772, 14.239], [8.767, 5.69, 12.829], [6.379, 9.268, 15.061], [3.658, 0.312, 19.077], [5.355, 5.776, 21.223], [0.436, 6.059, 17.083], [7.178, 7.436, 19.651]]}, "run_times": ["melt and quench of 2 cells with the learned potential PET-MAD, 64 runs (160 atoms): 1,939 to 7,159 s each on 4 vCPUs (AMD EPYC, Intel Xeon).", "r²SCAN relaxation, 127 runs (160 atoms): 325 to 2,593 s each on 16 vCPUs (AMD EPYC, Intel Xeon).", "HSE06 single point, 4 runs (160 atoms): 514 to 801 s each on 16 vCPUs (AMD EPYC, Intel Xeon)."]}